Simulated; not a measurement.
{"formula": "BaTi4O9", "space_group": "Pmmn", "property": "the electronic and static permittivities, Born charges and optical vibrations at Γ", "method": {"name": "the dielectric response, starting from the crystal as relaxed in r²SCAN+rVV10", "program": "our DFT code", "run_in": "r²SCAN+rVV10", "as_run": ["Our DFT code calculated the response to a field by perturbation theory in r²SCAN, and the vibrations at Γ from displacements in r²SCAN+rVV10, for the relaxed crystal."], "by_quantity": ["birefringence: r²SCAN, of the electrons alone, at long wavelengths; in size", "electronic permittivity: r²SCAN", "refractive index: r²SCAN, of the electrons alone, at long wavelengths"], "in_general": "Perturbation theory gives the electronic permittivity and, except in most magnets, the Born charges. Where it can't take the ground state's functional, another stands in. Harmonic vibrations give the ions' part. Against measurements, r²SCAN's electronic permittivity was typically 5% off (HSE06's 2%), at worst 31% high or 66% low, and the top frequency 3%. Across 120 crystals, r²SCAN's static permittivity was typically 4% off below 20, and 21% above. Our DFT code gives the electrons' response and force constants. A repeat uses VASP. Our own scripts take slopes where runs give only forces or Berry phases, impose symmetry and sum rules, find the modes, and apply Gonze and Lee's formulas."}, "notes": ["Our DFT code calculated the response to a field by perturbation theory in r²SCAN, and the vibrations at Γ from displacements in r²SCAN+rVV10, for the relaxed crystal."], "structure": {"origin_choice": 2, "cell": {"a": 3.78, "b": 14.521, "c": 6.299}, "sites": [["Ba", "2a", 0.25, 0.25, 0.2097], ["Ti", "4e", 0.25, 0.5377, 0.6951], ["Ti", "4e", 0.25, 0.6286, 0.2488], ["O", "2b", 0.25, 0.75, 0.1578], ["O", "4e", 0.25, 0.0104, 0.3492], ["O", "4e", 0.25, 0.1, 0.7584], ["O", "4e", 0.25, 0.5946, 0.9397], ["O", "4e", 0.25, 0.6517, 0.5447]], "relaxed_in": "r²SCAN+rVV10", "starting_structure": "a calculated one from the Materials Project"}, "values": {"electronic_permittivity": "5.22 (in r²SCAN)", "static_permittivity": 42.7, "refractive_index": "2.285 (in r²SCAN)", "birefringence": "0.078 (in r²SCAN)", "lowest_optical_vibration_at_Γ_in_cm⁻¹": 51, "highest_vibration_at_Γ_without_the_longitudinal_shift_in_cm⁻¹": 890, "highest_vibration_at_Γ_with_the_longitudinal_shift_in_cm⁻¹": 958}, "notes_on_the_results": {"notes": ["Electronic permittivity ε∞, with the ions held: 5.27 along a, 5.02 along b and 5.37 along c, with a mean of 5.22. Well below the gap and above the vibrations, the mean gives a refractive index of 2.285, and the birefringence is 0.078.", "Born charges in e, as means over directions, with their range over an element's sites: Ba +2.91, Ti +5.03 to +6.34, O −3.17 to −2.68.", "Static permittivity, with the ions free and the cell held: 51.6 along a, 35.4 along b and 41.2 along c, with a mean of 42.7. Of the 37.5 that the ions add to the mean, 5.02 comes from the vibration at 141 cm⁻¹ (kinetic energy 67% Ti and 33% O), 4.66 from that at 275 cm⁻¹ (53% O and 46% Ti) and 4.58 from that at 71 cm⁻¹ (69% Ba, 18% O and 13% Ti). The lowest vibration that adds 0.1 or more is at 57 cm⁻¹ (41% O, 41% Ti and 18% Ba), and adds 2.33. The polar vibrations' mean frequency, weighted by what each adds and taken over inverse squares, is 107 cm⁻¹.", "Optical vibrations at Γ, without the longitudinal shift, run from 51 to 890 cm⁻¹, and number 81. The lowest one's kinetic energy is 91% Ba, and the highest one's 89% O and 11% Ti. With the field that a long polar wave brings, the highest frequency in any direction is 958 cm⁻¹, and that vibration's kinetic energy is 80% O and 20% Ti."]}, "run_times": {"this_calculation": ["Our DFT code, r²SCAN+rVV10 finite-difference Γ-point phonons with their ground state (28 atoms, 24 k-points): 6.8 min on 16 vCPUs (Intel Xeon).", "Our DFT code, r²SCAN DFPT permittivity and Born charges with their ground state (28 atoms, 24 k-points, further k-points of its own for the field's response): 17 s on 16 vCPUs (AMD EPYC).", "Together these used 1.9 vCPU-hours."]}}